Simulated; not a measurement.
{"series": "Rh(PF3)2* → Rh(PF3)* + PF3* on MnP-type RhSi(011)", "what_changes": "the layer that covers the face", "about": "These values are gathered from the members' own records, and the series may have further members that aren't given here. A pair of members is compared in the methods that have both. The methods disagree on it if two put it in opposite orders, each by more than any stated margin, and it's otherwise too close to tell if one is within that margin. Signs are counted likewise. A percentage is null where the mean size is within the margin. Agreement between methods doesn't show that they're right.", "quantities": [{"quantity": "the top above the reactants, in eV", "methods_and_checks": ["Plane-wave PAW DFT. rev-vdW-DF2 made the structures and vibrations, from starts that learned potentials proposed, and r²SCAN+rVV10, optB88-vdW and RPBE are single points on those structures. optB88-vdW is close kin to rev-vdW-DF2, so their agreement shows little. RPBE has no dispersion, so it binds large fragments too weakly, to the slab and to each other. A star marks what is adsorbed. Energies are electronic, with no zero-point energy unless they say so. PET-MAD ran with D3 dispersion. A covered cell keeps its whole layer, and no barrier to getting through that is counted. Against 15 barriers of small molecules on Ru, Rh, Ir and NiAl, derived from measurements (three are those of functionals that match molecular beams, one of them RPBE), the mean absolute error was 0.41 eV (46% of the mean size) in rev-vdW-DF2, 0.50 (55%) in r²SCAN+rVV10, 0.35 (39%) in optB88-vdW and 0.16 (18%) in RPBE. On average rev-vdW-DF2 put the 7 from the gas 0.56 eV (77%) too low, the 5 splittings on the surface 0.29 eV (31%) too low and the 3 recombinations 0.28 eV (22%) too high. In rev-vdW-DF2, 29 differences between them of over 0.2 eV (0.87 on average) were 58% off, and 86% had the right sign. So rev-vdW-DF2 missed our pass mark (0.2 eV and 25%, with differences under 50% off and 85% right in sign). RPBE met it. Trends between faces are barely tested. No measured case had a halogen, a precursor or a large ligand, or was on Mo or a silicide. That check is of clean faces. Among spectators only two values were checked, water's binding among O on Ru and CO's barrier to burning among O on Rh (with 0.44 of a layer, against the measured 0.5), and the mean absolute error was 0.18 eV (20% of the mean size) in rev-vdW-DF2, 0.33 (37%) in r²SCAN+rVV10, 0.18 (21%) in optB88-vdW and 0.27 (30%) in RPBE. These are too few for a pass."], "members": [{"member": "none", "rev-vdW-DF2": 1.4, "r²SCAN+rVV10": 1.55, "optB88-vdW": 1.37, "RPBE": 1.44}, {"member": "Si*, 20 in the cell, or 12.6 a nm²", "note": "Its own record lists doubts.", "rev-vdW-DF2": 0.6, "r²SCAN+rVV10": 0.58, "optB88-vdW": 0.64, "RPBE": 0.94}], "agreement": {"margin": 0.05, "all methods but RPBE": {"on_each_member's_sign": {"agree": 2, "disagree": 0}, "on_each_pair's_order": {"agree": 1, "disagree": 0}}, "all methods": {"on_each_member's_sign": {"agree": 2, "disagree": 0}, "on_each_pair's_order": {"agree": 1, "disagree": 0}}, "r²SCAN+rVV10 against rev-vdW-DF2": {"on_each_member's_sign": {"agree": 2, "disagree": 0}, "on_each_pair's_order": {"agree": 1, "disagree": 0}, "mean_difference": 0.065, "mean_absolute_difference_as_percent_of_the_mean_size": 8.5, "mean_absolute_difference_in_changes_between_members_as_percent_of_their_mean_size": 21.3}, "optB88-vdW against rev-vdW-DF2": {"on_each_member's_sign": {"agree": 2, "disagree": 0}, "on_each_pair's_order": {"agree": 1, "disagree": 0}, "mean_difference": 0.005, "mean_absolute_difference_as_percent_of_the_mean_size": 3.5, "mean_absolute_difference_in_changes_between_members_as_percent_of_their_mean_size": 8.7}, "RPBE against rev-vdW-DF2": {"on_each_member's_sign": {"agree": 2, "disagree": 0}, "on_each_pair's_order": {"agree": 1, "disagree": 0}, "mean_difference": 0.19, "mean_absolute_difference_as_percent_of_the_mean_size": 19.0, "mean_absolute_difference_in_changes_between_members_as_percent_of_their_mean_size": 37.5}}}]}